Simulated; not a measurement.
{"formula": "BaCuBSe3", "space_group": "C2/m", "property": "band gap", "method": {"name": "HSE06, without phonons or spin–orbit coupling, but for the values that name the coupling", "program": "dft", "known_error": "In our tests on 80 compounds of Cu or Ag, HSE06 missed the measured gap by 0.35 eV on average, and was usually too narrow."}, "notes": ["HSE06's band edges were sought on its k-mesh, at points where the ground state's bands lie at or near their edges, and where its own levels pointed to a narrower gap. So a place that symmetry doesn't fix is usually taken from those bands, and is only rough.", "Coordinates of k are in the reciprocal axes of the conventional cell."], "values": {"band_gap_eV": 1.6, "gap_type": "direct", "valence_top_at": "near k = (0.36, 0, −0.19)", "conduction_bottom_at": "near k = (0.36, 0, −0.19)", "least_direct_gap_eV": 1.6, "band_gap_with_spin_orbit_eV": 1.59}, "structure": {"cell": {"a": 11.846, "b": 6.871, "c": 8.012, "beta": 116.93}, "sites": [["Ba", "4i", 0.2052, 0, 0.7241], ["Cu", "4g", 0, 0.1913, 0], ["B", "4i", 0.4546, 0, 0.2543], ["Se", "4i", 0.2742, 0, 0.1712], ["Se", "8j", 0.053, 0.255, 0.3061]], "relaxed_in": "r²SCAN+rVV10", "starting_structure": "a calculated one from the Alexandria database"}, "ground_state": {"method": "r²SCAN+rVV10", "program": "dft", "energy_above_hull_meV_per_atom": 83, "band_gap_eV": 0.95, "magnetic_order": "none"}, "notes_on_the_results": {"notes": ["The gap with spin–orbit coupling is HSE06's, less the 0.01 eV that the coupling takes from the gap in r²SCAN on this structure."]}, "run_times": {"this_property": ["HSE06 single point with band energies (12 atoms, 60 k-points, bands at 5 k-points): 33 s on 16 vCPUs (AMD EPYC).", "r²SCAN single point, 2 runs (12 atoms): 11 s (36 k-points) and 36 s (144 k-points) on 4 vCPUs.", "r²SCAN single point with band energies, 2 runs (12 atoms, 80 k-points): 9 s (bands at 43 k-points) and 18 s (bands at 131 k-points) on 16 vCPUs (AMD EPYC).", "r²SCAN single point with band energies (12 atoms, 80 k-points, bands at 11 k-points): 23 s on 4 vCPUs (Intel Xeon).", "r²SCAN+SOC single point with band energies (12 atoms, 60 k-points, with a search for the band edges over many further k-points): 27 s on 16 vCPUs (AMD EPYC).", "Together these used 28 vCPU-minutes.", "Of these, the runs added for a study of the band edges with spin–orbit coupling (methods run: r²SCAN, r²SCAN+SOC) used 19 vCPU-minutes.", "A calculation may also rest on runs that weren't added for it."]}}